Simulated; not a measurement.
{"material": "amorphous Si₂N₂O", "defect": "interstitial H", "method": "These results are calculated by density functional theory, in the hybrid HSE06 unless a key names another functional. The film is modelled by 6 periodic cells, with no surface, which were chosen from 32 for a low energy, a wide gap and few dangling bonds. First the learned potential PET-MAD-S 1.6 quenched 1 from the melt at about 60 K/ps, with springs to keep hot anions from pairing; learned NEP potentials quenched 5 from the melt at about 4 K/ps and a chosen density, with springs against gas molecules, and the learned PET-MAD-S 1.6 annealed those. r²SCAN then aged each by keeping whichever of over 100 local disturbances lowered it, and r²SCAN+rVV10 relaxed it to zero stress. Plain r²SCAN then relaxed its atoms once more. Each site is a random hollow of a cell. The film only relaxes about the defect, and isn't melted or annealed with it, so an impurity that was there during growth may be bonded otherwise. The search can move the defect by a bond or more, and to another place at each charge. Our plane-wave PAW DFT code relaxed each charge at fixed volume and spin, first in r²SCAN (500 eV) from distorted starts and from the neighbouring charges' structures, and then in HSE06 (450 eV) from the best of those, at the k-point (¼, ¼, ¼), with Γ too for the band edges. Spin–orbit coupling and zero-point motion are left out. Charged cells have Kumagai and Oba's correction, and vertical levels that of Gake et al., both in our own code, with the film's dielectric constants from perturbation theory in r²SCAN, at Γ in one to three of its cells.", "known_error": "In our tests, mostly on vacancies, H and main-group guests in oxides and nitrides, a site's thermodynamic level in HSE06 moved by 0.05 eV in VASP at the same structures (root mean square), by 0.2 in a cell four times as large, and by 0.2 with 60% more starts, which moved a mean of six sites by 0.1. Most hardly moved, and a few by 1 eV or more. Those starts moved HSE06's vertical levels by 0.4 eV, and formation energies in both HSE06 and r²SCAN by 0.2, apart from two sites in Si₃N₄. Where we compared them, HSE06's gaps of such cells lay from about 1.5 eV under measured ones (SiO₂ and AlN) to about 1 over (Nb₂O₅), so whether a level near an edge is in a real film's gap isn't settled.", "check_against_measurements": "We found no measured level of an identified defect in an amorphous nitride. In HSE06, eleven vertical levels in amorphous oxides were 0.9 eV from measured absorption, photoemission and detrapping energies (root mean square), which misses our bar of 0.6, though an absorption also has the attraction that these leave out. The error in a change was 1.2 eV, against 2.1 for predicting none. HSE06's thermodynamic levels in two silicate glasses failed against redox potentials in melts: under 80% of pairs were in order, and changes were worse than predicting none. A melt compensates each charge and these cells don't, and the errors follow the defect's charge, by about 1 eV for each unit.", "definitions": "A level is the Fermi level at which two relaxed charges are equal in energy, whatever barrier lies between them. A vertical level keeps the atoms of its first charge, and has no attraction between electron and hole. Each method's edges are its own highest filled and lowest empty levels of the same cell with nothing added. They can be tail states, and they and the film's own traps can lie on the miscoordinated atoms that a fast quench leaves. U is the level at which a charge gains an electron less that at which it loses one. It is given only at sites where every carrier is on or beside the defect, so its mean needn't be the difference of the mean levels. A carrier counts as spread if under about half of it lies in a sphere of 15 atoms' volume. So small a cell can't hold a shallow, hydrogen-like state. A state with no unpaired electron is spin-restricted. Each method has its own state of each charge, which is the lowest that it found, except that one with a spread carrier has to be 0.7 eV lower to count, and one with a carrier trapped elsewhere 0.5 eV. Charges that weren't tried can be lower, as the film itself can trap further carriers. A bond is any contact within 0.45 Å of the covalent radii's sum that no third atom bridges at over 80°. Formation energies have the Fermi level at the method's own valence edge, and exchange atoms with H₂ molecules. They leave out what the glass itself gained, where undoing the defect shows a gain. An atom's spin or share is that in its Voronoi cell.", "charges_tried": ["+1", "0", "−1"], "site": "11 of 12", "place_angstrom": [10.45, 5.04, 8.64], "the_host_cells_atoms_by_number_of_bonds_in_r2scan": {"N": {"2": 1, "3": 41, "4": 2}, "O": {"2": 22}, "Si": {"4": 43, "5": 1}}, "structure_before_relaxing_made_from_the_r2scan_host": {"lattice_angstrom": [[11.337, 0.254, -0.166], [0.25, 10.984, -0.148], [-0.163, -0.148, 10.613]], "positions_angstrom": {"N1": [8.77, 9.13, 2.86], "N2": [8.17, 6.69, 4.06], "N3": [2.21, 6.44, 2.21], "N4": [10.74, 3.15, 1.56], "N5": [10.92, 9.67, 0.27], "N6": [0.51, 2.91, 10.1], "N7": [9.17, 7.46, 9.51], "N8": [11.46, 5.09, 3.51], "N9": [9.17, 4.62, 10.14], "N10": [5.64, 9.97, 2.73], "N11": [2.77, 4.83, 10.33], "N12": [8.68, 7.69, 6.68], "N13": [3.48, 1.18, 2.65], "N14": [6.34, 8.63, 5.38], "N15": [10.79, 10.63, 2.88], "N16": [7.32, 0.22, 6.13], "N17": [9.13, 4.55, 5.44], "N18": [8.39, 0.29, 0.86], "N19": [7.36, 4.24, 8.06], "N20": [2.13, 9.41, 2.17], "N21": [6.39, 2.25, 1.66], "N22": [6.63, 4.73, 0.22], "N23": [3.69, 10.61, 0.24], "N24": [2.83, 3.4, 8.26], "N25": [6.66, 5.74, 5.85], "N26": [4.66, 9.15, 8.93], "N27": [-0.02, 8.02, 7.86], "N28": [7.24, 9.33, 8.19], "N29": [7.6, 2.59, 5.81], "N30": [10.2, 1.32, 5.37], "N31": [10.31, 1.21, 9.96], "N32": [4.44, 4.2, 2.03], "N33": [9.78, 2.94, 7.61], "N34": [3.45, 2.3, 0.21], "N35": [5.73, 0.41, 10.11], "N36": [-0.3, 5.66, 1.09], "N37": [4.19, 8.08, 0.94], "N38": [4.15, 10.43, 4.59], "N39": [1.0, 0.55, 1.45], "N40": [5.65, 1.64, 4.31], "N41": [7.08, 4.03, 3.27], "N42": [8.21, 1.09, 3.54], "N43": [3.41, 0.74, 8.56], "N44": [2.04, 3.66, 2.07], "O45": [8.64, 6.83, 1.38], "O46": [0.62, 1.98, 3.82], "O47": [2.84, 9.79, 6.75], "O48": [6.75, 6.8, 8.35], "O49": [4.02, 7.91, 3.65], "O50": [6.67, 9.06, 0.22], "O51": [5.06, 2.29, 6.97], "O52": [0.52, 1.46, 7.72], "O53": [2.27, 8.54, 9.3], "O54": [2.73, 1.44, 6.12], "O55": [5.36, 10.58, 6.89], "O56": [0.43, 7.13, 10.02], "O57": [11.25, 7.84, 2.88], "O58": [0.29, 3.57, 5.98], "O59": [11.05, 6.5, 5.73], "O60": [10.46, 8.98, 5.14], "O61": [1.41, 10.69, 4.75], "O62": [4.72, 5.31, 7.98], "O63": [9.66, 9.9, 8.8], "O64": [2.25, 6.2, 8.05], "O65": [7.69, 2.3, 9.94], "O66": [6.42, 7.59, 2.35], "Si67": [3.5, 2.73, 1.89], "Si68": [10.39, 7.86, 6.36], "Si69": [8.01, 7.57, 2.63], "Si70": [0.58, 3.35, 2.93], "Si71": [7.11, 1.43, 0.35], "Si72": [10.76, 5.04, 5.11], "Si73": [2.3, 3.22, 9.9], "Si74": [8.93, 10.81, 2.35], "Si75": [6.29, 5.47, 7.53], "Si76": [9.74, 10.73, 10.17], "Si77": [7.59, 3.95, 9.79], "Si78": [2.58, -0.01, 1.77], "Si79": [4.69, 0.44, 3.59], "Si80": [3.08, 7.94, 2.29], "Si81": [6.16, 4.05, 1.64], "Si82": [10.33, 8.99, 3.55], "Si83": [6.17, 1.63, 5.98], "Si84": [8.44, 3.68, 6.85], "Si85": [0.15, 1.75, 0.7], "Si86": [1.32, 7.36, 8.69], "Si87": [10.75, 4.36, 0.34], "Si88": [8.49, 1.17, 5.27], "Si89": [0.49, 6.15, 2.53], "Si90": [9.52, 6.41, 0.11], "Si91": [6.78, 9.85, 6.6], "Si92": [10.94, 2.48, 6.42], "Si93": [6.19, 9.74, 9.46], "Si94": [2.82, 10.85, 5.51], "Si95": [10.83, 2.22, 8.73], "Si96": [7.42, 7.27, 5.51], "Si97": [6.92, 2.29, 3.3], "Si98": [4.01, 0.77, 10.15], "Si99": [7.69, 5.04, 4.53], "Si100": [-0.05, 0.58, 4.32], "Si101": [3.54, 8.89, 10.19], "Si102": [3.5, 2.04, 7.45], "Si103": [8.02, 7.8, 8.29], "Si104": [5.09, 9.05, 4.19], "Si105": [0.59, 9.96, 1.65], "Si106": [10.56, 8.5, 9.36], "Si107": [3.0, 5.06, 1.48], "Si108": [4.04, 10.19, 7.76], "Si109": [3.27, 5.05, 8.63], "Si110": [5.71, 8.76, 1.49], "H111": [10.45, 5.04, 8.64]}}, "gap_in_hse06_ev": 4.71, "gap_in_r2scan_ev": 3.81, "levels": [{"charges": "+1/0", "above_valence_edge_in_hse06_ev": 3.28, "below_conduction_edge_in_hse06_ev": 1.43, "above_valence_edge_in_r2scan_ev": 2.6, "notes_on_hse06": ["Here the spin changes on the atoms beside the H, and hardly on the H itself."]}, {"charges": "0/−1", "above_valence_edge_in_hse06_ev": 1.39, "below_conduction_edge_in_hse06_ev": 3.32, "above_valence_edge_in_r2scan_ev": 0.75, "notes_on_hse06": ["Here the spin changes on the atoms beside the H, and hardly on the H itself."]}, {"charges": "+1/−1", "above_valence_edge_in_hse06_ev": 2.34, "below_conduction_edge_in_hse06_ev": 2.38, "above_valence_edge_in_r2scan_ev": 1.68}], "vertical_levels": [{"from_charge": "0", "to_charge": "+1", "above_valence_edge_in_hse06_ev": 0.91, "below_conduction_edge_in_hse06_ev": 3.8}, {"from_charge": "0", "to_charge": "−1", "above_valence_edge_in_hse06_ev": 4.39, "below_conduction_edge_in_hse06_ev": 0.32}], "u_by_charge_in_hse06_ev": {"0": -1.89}, "states_in_hse06": [{"charge": "+1", "unpaired_electrons": 0, "carriers": "on or beside the defect", "lowest_of_the_charges_tried_at_fermi_levels": "below 2.34 eV", "formation_energy_in_hse06_ev": -1.82, "formation_energy_in_r2scan_ev": -1.17, "correction_included_in_hse06_ev": 0.3, "bonds_of_the_added_H": "O at 1.05, N at 1.39 Å", "unpaired_electrons_tried_in_either_method": [0], "starts": {"HSE06": 2, "r²SCAN": 23}, "largest_force_ev_per_angstrom": 0.018, "relaxed_positions_of_atoms_that_moved_over_0.15_angstrom": {"H111": [11.64, 6.57, 10.52]}}, {"charge": "0", "unpaired_electrons": 1, "carriers": "on or beside the defect", "formation_energy_in_hse06_ev": 1.46, "formation_energy_in_r2scan_ev": 1.44, "bonds_of_the_added_H": "N at 1.08, O at 1.38 Å", "atoms_with_most_spin": [{"atom": "Si87", "spin": 0.52, "from_the_added_atom_angstrom": 2.4, "bonds": "N at 1.68, N at 1.72, N at 1.82 Å"}, {"atom": "N6", "spin": 0.16, "from_the_added_atom_angstrom": 3.9, "bonds": "Si at 1.70, Si at 1.72, Si at 1.75 Å"}, {"atom": "N9", "spin": 0.11, "from_the_added_atom_angstrom": 3.1, "bonds": "Si at 1.68, Si at 1.68, Si at 1.73 Å"}], "other_minima": [{"uncorrected_energy_over_this_in_hse06_ev": 0.33, "unpaired_electrons": 1}], "unpaired_electrons_tried_in_either_method": [1], "starts": {"HSE06": 2, "r²SCAN": 25}, "largest_force_ev_per_angstrom": 0.022, "relaxed_positions_of_atoms_that_moved_over_0.15_angstrom": {"N4": [10.79, 3.19, 1.4], "N6": [0.93, 2.44, 9.95], "N9": [8.88, 4.74, 10.3], "N22": [6.42, 4.69, 0.19], "N34": [3.69, 2.33, 0.25], "O52": [0.54, 1.4, 7.56], "Si73": [2.48, 3.11, 9.88], "Si77": [7.43, 3.96, 9.81], "Si85": [0.26, 1.76, 0.6], "Si87": [10.57, 4.36, 0.17], "Si90": [9.33, 6.49, 0.14], "Si95": [11.0, 2.17, 8.68], "H111": [11.47, 6.37, 10.71]}}, {"charge": "−1", "unpaired_electrons": 0, "lowest_of_the_charges_tried_at_fermi_levels": "above 2.34 eV", "formation_energy_in_hse06_ev": 2.85, "formation_energy_in_r2scan_ev": 2.19, "correction_included_in_hse06_ev": 0.26, "bonds_of_the_added_H": "Si at 1.45 Å", "unpaired_electrons_tried_in_either_method": [0], "starts": {"HSE06": 1, "r²SCAN": 22}, "largest_force_ev_per_angstrom": 0.04, "relaxed_positions_of_atoms_that_moved_over_0.15_angstrom": {"N4": [10.87, 3.29, 1.31], "N6": [0.95, 2.32, 9.88], "N9": [8.98, 4.76, 10.24], "N22": [6.48, 4.69, 0.18], "N34": [3.7, 2.33, 0.24], "N36": [-0.62, 5.88, 1.27], "O45": [8.24, 6.96, 1.31], "O46": [0.5, 2.04, 3.71], "O52": [0.53, 1.3, 7.49], "O57": [11.34, 7.92, 3.02], "O66": [6.3, 7.71, 2.55], "Si73": [2.46, 3.09, 9.86], "Si85": [0.25, 1.78, 0.57], "Si87": [10.69, 4.64, 0.26], "Si90": [9.28, 6.52, 0.19], "Si95": [11.03, 2.05, 8.64], "H111": [11.5, 4.68, 9.8]}}]}